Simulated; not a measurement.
{"series": "MoF3*, on the clean faces of conductors", "what_changes": "the face", "about": "These values are gathered from the members' own records, and the series may have further members that aren't given here. A pair of members is compared in the methods that have both. The methods disagree on it if two put it in opposite orders, each by more than any stated margin, and it's otherwise too close to tell if one is within that margin. Signs are counted likewise. A percentage is null where the mean size is within the margin. Agreement between methods doesn't show that they're right.", "quantities": [{"quantity": "the energy of MoF3(g) → MoF3*, in eV", "methods_and_checks": ["Plane-wave PAW DFT. rev-vdW-DF2 made the structures and vibrations, from starts that learned potentials proposed, and r²SCAN+rVV10, optB88-vdW and RPBE are single points on those structures. optB88-vdW is close kin to rev-vdW-DF2, so their agreement shows little, and RPBE has no dispersion, so it binds large fragments too weakly. A star marks what is adsorbed. Each fragment is alone in its cell on a clean face, where a film that grows is crowded and rough. Energies are electronic, with no zero-point energy unless they say so. Against 9 binding energies of H, O and small molecules on Ru, Rh and Ir, derived from measurements, the mean absolute error was 0.33 eV (29% of the mean size) in rev-vdW-DF2, 0.49 (43%) in r²SCAN+rVV10, 0.33 (29%) in optB88-vdW and 0.29 (25%) in RPBE. In rev-vdW-DF2, all of them were too strong. RPBE's error is mostly that of NH₃ and two alkanes, which it binds too weakly or not at all. In rev-vdW-DF2, 7 differences between them of over 0.2 eV (0.61 on average) were 25% off, and 100% had the right sign. So rev-vdW-DF2 missed our pass mark (0.2 eV and 25%, with differences under 50% off and 85% right in sign). Trends between faces are barely tested. No measured case had a halogen, a precursor or a large ligand, or was on Mo or a compound. In all 26 whole reactions that were checked against tabulated enthalpies (of metal halides, carbonyls and RuO₄), all four methods put the way from the gaseous precursor to the film too far uphill, by a mean 1.6 to 1.9 eV a molecule (47% to 57% of the mean size). Their spread doesn't show this error, and how it's shared among the steps is unknown."], "members": [{"member": "Mo(110)", "note": "In DFT 1 of its 5 starts didn't stay whole, and the lowest of those became MoF2* + F*, so this minimum may be a high and short-lived one, whose energy is no guide to how strongly the face binds it.", "rev-vdW-DF2": -4.28, "r²SCAN+rVV10": -4.24, "optB88-vdW": -4.26, "RPBE": -3.05}, {"member": "Mo(111)", "rev-vdW-DF2": -6.15, "r²SCAN+rVV10": -6.3, "optB88-vdW": -6.06, "RPBE": -4.93}, {"member": "Mo(321)", "note": "In DFT 1 of its 4 starts didn't stay whole, and the lowest of those became MoF2* + F*, so this minimum may be a high and short-lived one, whose energy is no guide to how strongly the face binds it.", "rev-vdW-DF2": -5.18, "r²SCAN+rVV10": -5.27, "optB88-vdW": -5.12, "RPBE": -3.76}, {"member": "Mo₃Si(110)", "rev-vdW-DF2": -3.8, "r²SCAN+rVV10": -3.64, "optB88-vdW": -3.72, "RPBE": -2.59}, {"member": "Mo₅Si₃(110)", "rev-vdW-DF2": -3.4, "r²SCAN+rVV10": -3.35, "optB88-vdW": -3.34, "RPBE": -2.11}, {"member": "hexagonal MoSi₂(10-11)", "note": "It moves an atom of the slab by 0.76 Å, so it doesn't simply lie on the face as that was cut. It is 0.59 eV higher in rev-vdW-DF2 in the lowest pose found with no bond past the usual limit. In DFT 1 of its 6 starts didn't stay whole, and the lowest of those became MoF* + 2 F*, so this minimum may be a high and short-lived one, whose energy is no guide to how strongly the face binds it.", "rev-vdW-DF2": -3.85, "r²SCAN+rVV10": -3.8, "optB88-vdW": -3.88, "RPBE": -2.58}, {"member": "tetragonal MoSi₂(110)", "rev-vdW-DF2": -4.01, "r²SCAN+rVV10": -4.1, "optB88-vdW": -4.0, "RPBE": -2.77}, {"member": "tetragonal MoSi₂(112)", "rev-vdW-DF2": -3.54, "r²SCAN+rVV10": -3.49, "optB88-vdW": -3.44, "RPBE": -2.38}, {"member": "β-Mo₂N(001)", "rev-vdW-DF2": -4.79, "r²SCAN+rVV10": -4.9, "optB88-vdW": -4.73, "RPBE": -3.32}], "agreement": {"margin": 0.05, "all methods but RPBE": {"on_each_member's_sign": {"agree": 9, "disagree": 0}, "on_each_pair's_order": {"agree": 35, "disagree": 0, "too_close_to_tell": 1}}, "all methods": {"on_each_member's_sign": {"agree": 9, "disagree": 0}, "on_each_pair's_order": {"agree": 35, "disagree": 0, "too_close_to_tell": 1}}, "r²SCAN+rVV10 against rev-vdW-DF2": {"on_each_member's_sign": {"agree": 9, "disagree": 0}, "on_each_pair's_order": {"agree": 35, "disagree": 0, "too_close_to_tell": 1}, "mean_difference": -0.01, "mean_absolute_difference_as_percent_of_the_mean_size": 2.0, "mean_absolute_difference_in_changes_between_members_as_percent_of_their_mean_size": 11.7}, "optB88-vdW against rev-vdW-DF2": {"on_each_member's_sign": {"agree": 9, "disagree": 0}, "on_each_pair's_order": {"agree": 35, "disagree": 0, "too_close_to_tell": 1}, "mean_difference": 0.05, "mean_absolute_difference_as_percent_of_the_mean_size": 1.3, "mean_absolute_difference_in_changes_between_members_as_percent_of_their_mean_size": 4.8}, "RPBE against rev-vdW-DF2": {"on_each_member's_sign": {"agree": 9, "disagree": 0}, "on_each_pair's_order": {"agree": 35, "disagree": 0, "too_close_to_tell": 1}, "mean_difference": 1.28, "mean_absolute_difference_as_percent_of_the_mean_size": 29.5, "mean_absolute_difference_in_changes_between_members_as_percent_of_their_mean_size": 11.2}}}]}